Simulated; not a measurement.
{"formula": "Ba2BrCl3", "space_group": "P-4m2", "property": "band gap", "method": {"name": "HSE06, without phonons or spin–orbit coupling, but for the values that name the coupling", "program": "dft"}, "structure": {"cell": {"a": 5.224, "c": 7.391}, "sites": [["Ba", "2g", 0, 0.5, 0.2574], ["Br", "1a", 0, 0, 0], ["Cl", "1b", 0.5, 0.5, 0], ["Cl", "1c", 0.5, 0.5, 0.5], ["Cl", "1d", 0, 0, 0.5]], "relaxed_in": "r²SCAN+rVV10", "starting_structure": "a calculated one from the Open Quantum Materials Database"}, "values": {"band_gap_eV": 6.39, "gap_type": "indirect", "valence_top_at": "M", "conduction_bottom_at": "Γ", "least_direct_gap_eV": 6.45, "least_direct_gap_at": "M", "band_gap_with_spin_orbit_eV": 6.31}, "ground_state": {"method": "r²SCAN+rVV10", "program": "dft", "energy_above_hull_meV_per_atom": 46, "band_gap_eV": 5.57, "magnetic_order": "none"}, "notes_on_the_results": {"notes": ["The gap with spin–orbit coupling is HSE06's, less the 0.08 eV that the coupling takes from the gap in r²SCAN on this structure."], "on_the_method": {"known_error": "In our tests on 19 halides to which it gave over 6 eV, HSE06 was 2 eV narrower than the measured gap on average."}}, "run_times": {"this_property": ["HSE06 single point (6 atoms, 32 k-points): 7 s on 16 vCPUs (Intel Xeon).", "r²SCAN single point, 2 runs (6 atoms): 6 s (75 k-points) and 9 s (245 k-points) on 4 vCPUs (Intel Xeon).", "r²SCAN single point with band energies, 2 runs (6 atoms, 75 k-points): 5 s (bands at 6 k-points) and 11 s (bands at 40 k-points) on 4 vCPUs (Intel Xeon).", "r²SCAN+SOC single point with band energies (6 atoms, 75 k-points, with a search for the band edges over many further k-points): 18 s on 16 vCPUs (Intel Xeon).", "Together these used 8.7 vCPU-minutes.", "Of these, the runs added for a study of the band edges with spin–orbit coupling (methods run: r²SCAN, r²SCAN+SOC) used 6.9 vCPU-minutes.", "A calculation may also rest on runs that weren't added for it."]}}